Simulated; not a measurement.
{"material": "amorphous SiO₂/largely crystalline HfO₂ with an oxide layer of 75% Mo and 25% Pa", "family": "dipole layers between amorphous silica and largely crystalline hafnia", "design": {"dopant": "Pa", "codopant": "Mo", "share": 75}, "added_cations_1e14_per_cm2": {"Mo": 5.44, "Pa": 1.81}, "method": "Learned potentials made this structure. NEP89 quenched the two films, and PET-MAD relaxed them, and then, with every mass set to 25 u, melted the middle of the stack at 5000 K, held it at 3200 K for 4.5 ps, cooled it to 1400 K in 9 ps and then to 100 K, and relaxed it. r²SCAN at 500 eV (PAW, Γ point, dipole correction) then relaxed it for up to 12 steps, towards 0.12 eV/Å. Atoms tagged 0 stayed where the potentials put them, and those tagged 2 moved as one body. The undoped stacks' and crystalline oxides' values were calculated beforehand in the DFT code, with the same PAW files. A threshold shift is the vacuum step of a blank, which is the same stack with a layer of HfO₂, less this stack's.", "check_against_measurements": "This method missed its check: for six elements, differences between mean shifts were 0.32 V off, where 0.25 was allowed and predicting no change gives 0.44. That supports a large change's direction, and not its size. The other quantities are unchecked. No measured shift was compared for Mo. No measured shift was compared for Pa.", "limits": "There is no silicon channel, gate metal or fixed charge, and the layer was put at the interface by hand. The potentials have no explicit long-range electrostatics. PET-MAD's energies favour large dipoles more than r²SCAN's do, so it probably exaggerates differences between layers. The slab's free faces can set its gap. The melt's height is fixed by an assumed volume for each oxide, which the added thickness mostly repeats.", "note": "This is one small glass. Its step scatters from glass to glass by 0.6 to 1.2 V, depending on the layer, so only the mean of many is a prediction. A state's shares are as the DFT code divides it among the atoms, and another division would give other shares.", "zero_of_the_shifts": "The blank only adds HfO₂ to HfO₂, which should shift nothing, yet its vacuum step lies 0.26 ± 0.05 V from that of the stack with no layer, for an unknown cause. So the zero of these shifts is unsure by about that much, and those from the blank were mostly more negative than the measured ones. This layer's mean shift is negative from the blank and positive from the stack with no layer, so the calculation doesn't show which way it moves a threshold.", "threshold_shift_of_all_cells_V": {"mean": -0.238, "standard_error": 0.08, "cells": 124, "mean_from_the_stack_with_no_layer": 0.026}, "r2SCAN": {"vacuum_step_hafnia_less_silica_eV": -1.912, "slab_gap_eV": 2.537, "highest_filled_state_shares": {"Si": 0.0, "O": 0.95, "Hf": 0.04, "Mo": 0.0, "Pa": 0.0}, "lowest_empty_state_shares": {"Si": 0.0, "O": 0.33, "Hf": 0.01, "Mo": 0.52, "Pa": 0.15}, "threshold_shift_V": -0.18, "largest_force_left_eV_per_angstrom": 0.637, "dopants": {"Mo": {"effective_coordination_number": 4.02, "oxygen_bond_angstrom": 1.805, "share_of_its_oxygens_on_Si": 0.08, "share_of_its_oxygens_on_Hf": 0.33}, "Pa": {"effective_coordination_number": 6.38, "oxygen_bond_angstrom": 2.223, "share_of_its_oxygens_on_Si": 0.0, "share_of_its_oxygens_on_Hf": 0.62}}, "Si_O_Si_bridges": 47, "oxygens_on_one_Si": 2, "O_O_bonds": 0}, "structure_from_the_learned_potentials": {"cell_angstrom": [10.5, 10.5, 31.0], "elements": "Si O Si Si Si O O O O Si O O Si O O O O O Si O O Si O O Si Si O Si O Si O O O O Si O O Si O Si O O O Si Si O Si Si Si O Si O O O Si O O O O O O O O Si O O O O O Si O O O Hf Hf Hf Hf Hf Hf O Hf O Hf O O O O O Hf Hf O O O O Hf O O O Hf O O O O O Hf O O O O Hf Hf Hf Hf O O O O O O O O Hf O Hf O O O Hf O O O O Hf O O O O Hf O Hf O O Hf O Mo Pa O O O O O O O O O Mo Mo Mo O O O O Mo O Mo O O O O O O O O Pa O", "tags": "1111011000111011111000110010011000100100011110010011110001100100001101111212212111112121222112222111121212112122121122111121122111221122222212221111111111111111111111111111111", "positions_angstrom": [[9.609, 8.705, 11.964], [8.794, 10.094, 12.172], [6.071, 7.518, 12.026], [2.297, 7.269, 9.665], [8.864, 7.868, 6.574], [10.143, 1.962, 12.045], [1.557, 6.031, 10.407], [5.533, 2.681, 6.912], [7.373, 4.471, 6.272], [2.384, 2.802, 9.127], [3.18, 9.476, 12.964], [9.234, 3.807, 10.508], [4.745, 4.883, 11.828], [10.433, 10.126, 8.802], [4.588, 10.104, 10.735], [8.709, 1.125, 10.022], [9.338, 8.189, 10.422], [3.231, 1.675, 9.9], [8.076, 7.479, 9.681], [9.747, 3.645, 5.623], [7.304, 3.575, 8.716], [9.928, 2.061, 6.003], [4.795, 6.511, 12.046], [8.782, 3.798, 17.925], [4.35, 5.27, 9.032], [6.373, 3.944, 7.422], [2.555, 8.416, 10.741], [0.784, 9.171, 7.79], [3.167, 4.187, 8.912], [1.844, 5.528, 11.938], [3.383, 1.179, 15.616], [6.188, 0.344, 5.893], [8.029, 0.079, 7.738], [1.421, 7.861, 8.476], [0.074, 3.311, 11.249], [2.064, 2.247, 7.664], [4.922, 0.519, 8.245], [5.956, 2.145, 12.08], [10.311, 8.581, 6.653], [8.949, 4.845, 6.404], [3.718, 6.763, 9.111], [7.48, 5.267, 15.444], [4.962, 5.052, 17.714], [8.531, 4.491, 9.263], [4.643, 0.911, 9.796], [1.906, 10.106, 7.107], [2.13, 1.106, 6.53], [8.797, 1.126, 11.653], [5.07, 1.144, 6.745], [5.334, 5.141, 7.763], [4.599, 10.033, 12.368], [5.71, 8.908, 12.743], [5.716, 1.923, 10.479], [8.024, 5.89, 9.847], [7.746, 10.481, 6.132], [3.649, 1.097, 5.947], [9.071, 6.394, 5.899], [5.227, 4.812, 10.291], [5.573, 3.674, 12.549], [9.815, 1.931, 7.632], [0.899, 1.515, 5.532], [5.043, 1.022, 12.872], [9.45, 4.824, 7.961], [9.256, 0.728, 8.571], [8.181, 7.773, 8.059], [7.981, 8.925, 5.693], [3.176, 4.609, 12.059], [7.526, 1.868, 12.326], [8.751, 1.072, 5.415], [2.102, 8.46, 12.292], [6.748, 7.874, 10.581], [1.087, 3.006, 10.035], [4.632, 10.17, 17.578], [7.086, 9.23, 25.156], [5.268, 7.714, 20.243], [8.836, 6.645, 24.057], [5.333, 1.394, 24.054], [3.572, 4.973, 21.488], [5.333, 6.643, 24.058], [6.906, 1.082, 19.903], [7.076, 4.993, 21.392], [1.779, 3.848, 21.609], [0.139, 10.284, 21.511], [3.564, 6.395, 20.135], [1.832, 0.024, 25.525], [0.255, 4.183, 16.178], [0.088, 5.237, 23.577], [1.808, 6.336, 21.968], [0.085, 9.232, 25.156], [1.833, 6.644, 24.061], [0.081, 10.486, 23.572], [1.848, 9.094, 21.772], [0.369, 1.022, 19.854], [3.582, 10.481, 23.57], [0.085, 3.98, 25.158], [7.085, 2.507, 23.766], [1.832, 2.83, 25.582], [5.458, 6.378, 21.85], [8.868, 7.765, 20.118], [9.45, 7.018, 15.331], [8.826, 3.84, 21.352], [8.836, 8.081, 25.583], [3.598, 3.68, 19.844], [5.333, 0.022, 25.527], [7.072, 10.23, 21.447], [0.085, 7.762, 23.766], [1.996, 7.68, 18.204], [1.939, 5.054, 18.054], [8.832, 0.023, 25.531], [3.576, 10.258, 21.48], [8.835, 1.394, 24.056], [3.585, 9.23, 25.155], [1.921, 2.401, 20.17], [1.834, 8.084, 25.585], [5.319, 1.154, 21.905], [0.231, 8.98, 19.865], [7.086, 10.48, 23.571], [3.583, 7.756, 23.769], [7.032, 8.747, 20.029], [5.284, 9.132, 21.746], [2.124, 10.251, 17.728], [5.277, 2.394, 20.206], [0.084, 2.514, 23.763], [0.043, 10.164, 18.144], [6.824, 3.689, 19.637], [7.085, 7.757, 23.767], [8.831, 5.272, 25.528], [1.875, 7.62, 20.313], [8.868, 1.112, 21.778], [1.846, 1.162, 21.915], [5.334, 2.83, 25.58], [3.58, 5.229, 23.575], [0.057, 5.019, 21.456], [5.342, 3.834, 21.682], [7.082, 5.231, 23.572], [3.583, 2.507, 23.767], [5.332, 5.271, 25.53], [3.583, 3.978, 25.158], [8.836, 2.831, 25.584], [1.831, 1.396, 24.052], [9.006, 4.678, 13.359], [5.334, 8.081, 25.581], [7.084, 3.978, 25.156], [1.834, 5.273, 25.537], [3.509, 1.052, 17.277], [7.223, 5.422, 17.602], [8.906, 9.107, 21.62], [7.232, 6.266, 19.721], [10.293, 9.546, 16.226], [7.74, 9.33, 15.316], [4.714, 2.431, 17.853], [0.687, 4.446, 12.232], [6.92, 6.56, 13.044], [8.767, 6.365, 21.87], [4.888, 7.584, 18.149], [3.468, 4.073, 17.577], [8.814, 8.463, 16.267], [3.464, 8.504, 17.541], [3.385, 8.184, 15.896], [9.212, 7.462, 12.899], [3.582, 1.128, 19.966], [1.968, 6.899, 12.828], [0.068, 4.694, 17.76], [7.34, 7.334, 17.051], [8.396, 6.082, 14.004], [3.567, 8.902, 19.918], [9.123, 1.077, 18.071], [9.59, 6.156, 17.728], [0.633, 9.114, 12.306], [2.219, 2.404, 18.0], [0.102, 6.437, 20.059], [0.244, 3.683, 19.554], [3.242, 3.959, 15.922], [8.753, 2.321, 19.667], [9.007, 8.776, 18.206]]}, "structure_after_r2SCAN": {"cell_angstrom": [10.5, 10.5, 31.0], "elements": "Si O Si Si Si O O O O Si O O Si O O O O O Si O O Si O O Si Si O Si O Si O O O O Si O O Si O Si O O O Si Si O Si Si Si O Si O O O Si O O O O O O O O Si O O O O O Si O O O Hf Hf Hf Hf Hf Hf O Hf O Hf O O O O O Hf Hf O O O O Hf O O O Hf O O O O O Hf O O O O Hf Hf Hf Hf O O O O O O O O Hf O Hf O O O Hf O O O O Hf O O O O Hf O Hf O O Hf O Mo Pa O O O O O O O O O Mo Mo Mo O O O O Mo O Mo O O O O O O O O Pa O", "tags": "1111011000111011111000110010011000100100011110010011110001100100001101111212212111112121222112222111121212112122121122111121122111221122222212221111111111111111111111111111111", "positions_angstrom": [[9.763, 8.917, 11.844], [8.837, 10.21, 12.107], [6.306, 7.57, 12.226], [2.319, 7.292, 9.654], [8.864, 7.868, 6.574], [10.153, 2.069, 12.056], [1.533, 6.11, 10.431], [5.533, 2.681, 6.912], [7.373, 4.471, 6.272], [2.384, 2.802, 9.127], [3.26, 9.528, 12.954], [9.25, 3.883, 10.519], [4.78, 4.946, 11.891], [10.433, 10.126, 8.802], [4.685, 10.126, 10.745], [8.73, 1.211, 9.998], [9.41, 8.187, 10.42], [3.218, 1.655, 9.898], [8.114, 7.498, 9.698], [9.747, 3.645, 5.623], [7.304, 3.575, 8.716], [9.928, 2.061, 6.003], [5.13, 6.466, 12.313], [9.504, 5.338, 18.462], [4.35, 5.27, 9.032], [6.373, 3.944, 7.422], [2.708, 8.427, 10.704], [0.784, 9.171, 7.79], [3.167, 4.187, 8.912], [1.81, 5.66, 11.976], [4.036, 2.91, 16.157], [6.188, 0.344, 5.893], [8.029, 0.079, 7.738], [1.421, 7.861, 8.476], [0.098, 3.412, 11.26], [2.064, 2.247, 7.664], [4.922, 0.519, 8.245], [5.957, 2.189, 12.064], [10.311, 8.581, 6.653], [8.949, 4.845, 6.404], [3.718, 6.763, 9.111], [7.838, 6.567, 16.071], [5.657, 6.703, 18.426], [8.521, 4.511, 9.255], [4.653, 0.926, 9.793], [1.906, 10.106, 7.107], [2.13, 1.106, 6.53], [8.814, 1.251, 11.623], [5.07, 1.144, 6.745], [5.334, 5.141, 7.763], [4.69, 10.061, 12.375], [5.8, 8.975, 12.828], [5.697, 1.976, 10.466], [7.994, 5.91, 9.825], [7.746, 10.481, 6.132], [3.649, 1.097, 5.947], [9.071, 6.394, 5.899], [5.194, 4.894, 10.336], [5.535, 3.681, 12.566], [9.815, 1.931, 7.632], [0.899, 1.515, 5.532], [5.094, 1.056, 12.876], [9.45, 4.824, 7.961], [9.256, 0.728, 8.571], [8.181, 7.773, 8.059], [7.981, 8.925, 5.693], [3.187, 4.821, 12.122], [7.538, 1.969, 12.294], [8.751, 1.072, 5.415], [2.168, 8.594, 12.21], [6.885, 7.909, 10.729], [1.118, 3.067, 10.068], [5.254, 11.84, 18.105], [7.755, 10.886, 25.666], [5.904, 9.37, 20.748], [9.505, 8.302, 24.567], [6.002, 3.05, 24.565], [4.247, 6.629, 22.001], [6.002, 8.3, 24.568], [7.591, 2.711, 20.438], [7.772, 6.619, 21.911], [2.442, 5.5, 22.139], [0.793, 11.932, 22.016], [4.209, 8.052, 20.652], [2.501, 1.681, 26.036], [1.048, 5.492, 16.748], [0.758, 6.894, 24.088], [2.452, 7.996, 22.464], [0.754, 10.889, 25.667], [2.502, 8.3, 24.572], [0.75, 12.143, 24.083], [2.49, 10.742, 22.277], [1.007, 2.685, 20.387], [4.251, 12.138, 24.081], [0.754, 5.637, 25.669], [7.754, 4.163, 24.277], [2.501, 4.487, 26.092], [6.13, 8.025, 22.344], [9.512, 9.389, 20.642], [9.535, 8.505, 15.472], [9.513, 5.484, 21.84], [9.504, 9.738, 26.094], [4.262, 5.319, 20.397], [6.002, 1.679, 26.038], [7.724, 11.855, 21.967], [0.754, 9.419, 24.277], [2.619, 9.398, 18.704], [2.64, 6.716, 18.55], [9.501, 1.68, 26.042], [4.226, 11.911, 21.993], [9.504, 3.051, 24.567], [4.254, 10.886, 25.665], [2.577, 4.045, 20.703], [2.503, 9.74, 26.096], [5.973, 2.802, 22.412], [0.853, 10.623, 20.378], [7.755, 12.136, 24.081], [4.252, 9.413, 24.28], [7.679, 10.372, 20.548], [5.935, 10.777, 22.26], [2.712, 11.946, 18.177], [5.95, 4.027, 20.703], [0.753, 4.171, 24.274], [0.644, 11.61, 18.546], [7.54, 5.283, 20.114], [7.754, 9.413, 24.278], [9.5, 6.929, 26.039], [2.513, 9.277, 20.803], [9.533, 2.763, 22.277], [2.519, 2.811, 22.431], [6.003, 4.487, 26.091], [4.249, 6.886, 24.085], [0.725, 6.67, 21.955], [6.038, 5.481, 22.172], [7.751, 6.887, 24.083], [4.252, 4.164, 24.278], [6.001, 6.928, 26.041], [4.252, 5.635, 25.669], [9.505, 4.488, 26.094], [2.5, 3.052, 24.563], [9.667, 5.557, 14.4], [6.004, 9.738, 26.092], [7.753, 5.635, 25.667], [2.503, 6.93, 26.048], [4.12, 2.722, 17.811], [7.878, 6.854, 18.185], [9.557, 10.757, 22.137], [7.966, 7.852, 20.234], [10.902, 10.806, 16.697], [8.269, 10.928, 16.05], [5.396, 4.073, 18.408], [0.649, 4.565, 12.266], [7.31, 6.888, 13.33], [9.448, 8.01, 22.399], [5.508, 9.264, 18.663], [4.185, 5.721, 18.14], [9.326, 9.842, 16.715], [4.116, 10.2, 18.046], [4.056, 9.883, 16.403], [9.591, 7.823, 12.999], [4.24, 2.769, 20.468], [1.913, 7.074, 12.811], [0.811, 6.224, 18.227], [7.956, 8.741, 17.594], [8.772, 6.968, 14.472], [4.207, 10.562, 20.442], [9.788, 2.548, 18.596], [10.331, 7.65, 17.938], [0.786, 9.406, 12.024], [2.892, 4.1, 18.537], [0.74, 8.055, 20.513], [0.932, 5.312, 20.064], [4.086, 5.659, 16.477], [9.462, 3.888, 20.166], [9.651, 10.179, 18.688]]}, "run_times": ["melt and quench of 2 cells with the learned potential PET-MAD, 64 runs (175 atoms): 2,319 to 5,600 s each on 4 vCPUs (AMD EPYC, Intel Xeon).", "r²SCAN relaxation, 127 runs (175 atoms): 278 to 2,631 s each on 16 vCPUs (AMD EPYC, Intel Xeon).", "HSE06 single point, 4 runs (175 atoms): 526 to 1,227 s each on 16 vCPUs (AMD EPYC, Intel Xeon)."]}